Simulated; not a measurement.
{"formula": "NiAl4", "space_group": "C2/c", "property": "plasma frequency and Fermi velocity", "method": {"name": "r²SCAN", "program": "The DFT code and BoltzTraP2 26.3.1", "known_error": "In our tests on 28 metals, its plasma frequencies missed the measured ones by 13% in the median and were mostly too high, most of all in the magnets Fe and FeSn, at 1.7 and 2.6 times the measured."}, "notes": ["BoltzTraP2 interpolated the bands from 7456 irreducible k-points. The sums over the Fermi surface are at 300 K, without spin–orbit coupling. The plasma frequency is Drude's, unscreened. All electrons are taken to have one mean free path λ, which isn't calculated. Correlations that make electrons heavier are left out."], "values": {"plasma_frequency_eV": 3.9, "rms_fermi_velocity_1e5_m_per_s": 5.13, "resistivity_times_mean_free_path_1e-16_ohm_m2": 18.4, "lowest_plasma_frequency_eV": 3.44, "highest_plasma_frequency_eV": 4.35, "resistivity_times_mean_free_path_along_best_axis_1e-16_ohm_m2": 14.9, "resistivity_times_mean_free_path_along_worst_axis_1e-16_ohm_m2": 23.1}, "structure": {"cell": {"a": 12.273, "b": 11.606, "c": 8.551, "beta": 132.85}, "sites": [["Ni", "4e", 0, 0.2311, 0.25], ["Ni", "8f", 0.2044, 0.4237, 0.1116], ["Al", "4c", 0.25, 0.25, 0], ["Al", "4e", 0, 0.6185, 0.25], ["Al", "8f", 0.018, 0.1835, 0.597], ["Al", "8f", 0.0364, 0.4016, 0.4522], ["Al", "8f", 0.0892, 0.0505, 0.2202], ["Al", "8f", 0.2354, 0.0344, 0.1034], ["Al", "8f", 0.2351, 0.273, 0.3334]], "relaxed_in": "r²SCAN", "starting_structure": "a calculated one from the Alexandria database"}, "ground_state": {"method": "r²SCAN", "program": "dft", "energy_above_hull_meV_per_atom": 94, "magnetic_order": "none"}, "notes_on_the_results": {"notes": ["The plasma frequency is 4.35 eV at 12° from the normal to the bc plane, 3.85 at 12° from c and 3.44 along b, with a root mean square of 3.90. On their own k-mesh, these sums have 0.33 states per eV and atom at the Fermi level.", "The resistivity times λ is 14.9 × 10⁻¹⁶ Ω m² at 9° from the normal to the bc plane, 19.0 at 9° from c and 23.1 along b, with a harmonic mean of 18.4."]}, "run_times": {"this_property": ["r²SCAN single point with band energies, 24 runs (30 atoms, 5×5×5 k-mesh): from 11 s (bands at 55 k-points) to 2.2 min (bands at 746 k-points) on 16 vCPUs, summing to 29 min.", "BoltzTraP2, band interpolation and Boltzmann transport, 5 runs (30 atoms, 10 bands): from 3 s (55 irreducible k-points) to 40 s (2,663 irreducible k-points) on 4 vCPUs (AMD EPYC), summing to 59 s.", "BoltzTraP2, band interpolation and Boltzmann transport (30 atoms, 10 bands, 7,456 irreducible k-points): 2.4 min on 32 vCPUs (AMD EPYC).", "Together these used 9.0 vCPU-hours."]}}